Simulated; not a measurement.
{"formula": "CaSnBi", "space_group": "Cmcm", "property": "plasma frequency and Fermi velocity", "method": {"name": "r²SCAN+rVV10", "program": "The DFT code and BoltzTraP2 26.3.1", "known_error": "In our tests on 28 metals, its plasma frequencies missed the measured ones by 13% in the median and were mostly too high, most of all in the magnets Fe and FeSn, at 1.7 and 2.6 times the measured."}, "notes": ["BoltzTraP2 interpolated the bands from 1452 irreducible k-points. The sums over the Fermi surface are at 300 K, without spin–orbit coupling. The plasma frequency is Drude's, unscreened. All electrons are taken to have one mean free path λ, which isn't calculated. Correlations that make electrons heavier are left out."], "values": {"plasma_frequency_eV": 5.7, "rms_fermi_velocity_1e5_m_per_s": 8.61, "resistivity_times_mean_free_path_1e-16_ohm_m2": 14.3, "lowest_plasma_frequency_eV": 5.21, "highest_plasma_frequency_eV": 6.54, "resistivity_times_mean_free_path_along_best_axis_1e-16_ohm_m2": 11.6, "resistivity_times_mean_free_path_along_worst_axis_1e-16_ohm_m2": 16.3}, "structure": {"cell": {"a": 4.578, "b": 16.971, "c": 4.435}, "sites": [["Ca", "4c", 0, 0.0974, 0.25], ["Sn", "4c", 0, 0.7434, 0.25], ["Bi", "4c", 0, 0.4297, 0.25]], "relaxed_in": "r²SCAN+rVV10", "starting_structure": "a calculated one from the Alexandria database"}, "ground_state": {"method": "r²SCAN+rVV10", "program": "dft", "energy_above_hull_meV_per_atom": 72, "magnetic_order": "none"}, "notes_on_the_results": {"notes": ["The plasma frequency is 6.54 eV along c, 5.26 along b and 5.21 along a, with a root mean square of 5.70. On their own k-mesh, these sums have 0.48 states per eV and atom at the Fermi level.", "The resistivity times λ is 11.6 × 10⁻¹⁶ Ω m² along c, 16.0 along b and 16.3 along a, with a harmonic mean of 14.3."]}, "run_times": {"this_property": ["r²SCAN+rVV10 single point with band energies (6 atoms, 280 k-points, bands at 88 k-points): 19 s on 4 vCPUs (AMD EPYC).", "r²SCAN+rVV10 single point with band energies, 6 runs (6 atoms, 280 k-points): from 6 s (bands at 216 k-points) to 18 s (bands at 1,452 k-points) on 16 vCPUs (AMD EPYC), summing to 68 s.", "BoltzTraP2, band interpolation and Boltzmann transport, 4 runs (6 atoms, 5 bands): from 10 s (88 irreducible k-points) to 21 s (1,452 irreducible k-points) on 4 vCPUs (Intel Xeon), summing to 55 s.", "Together these used 23 vCPU-minutes."]}}